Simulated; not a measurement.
{"formula": "CaMoO4", "space_group": "I4_1/a", "property": "surface energy and band edges", "of": {"face": "(0 0 1)", "termination": "2 O, with CaMo at 0.96 Å beneath it as cut"}, "method": {"name": "r²SCAN on a slab, with HSE06 for the band edges that are marked so", "program": "dft", "known_error": "In our tests on ten faces, ionisation energies were on average 0.4 eV off in HSE06 and 0.8 in r²SCAN, and up to 1.1 and 1.7 too low (MgO), and seven faces' affinities 0.3 and 0.4 eV off on average, and up to 0.9 and 1.2; the surface energy is untested."}, "notes": ["The cut breaks 14.6 Ca–O (2.44 Å) bonds per nm², for the two new faces together.", "The slab is bare and stoichiometric. A learned potential (PET-OMat) chose its cut and starting positions, from which r²SCAN relaxed it, with its middle held. A reconstruction may have been missed.", "The remaining notes are on the crystal's structure and ground state.", "In a wide-gap oxide of Ti, V, Nb, Ta, Mo or W, the gap in r²SCAN is typically 0 to 15% below the measured edge of absorption, by our tests."], "caution": "The crystal's structure or ground state is in some doubt; see the notes after the results.", "values": {"surface_energy_J_per_m2": 0.56, "ionisation_energy_eV": 7.8, "electron_affinity_eV": 3.99, "ionisation_energy_hse06_eV": 8.55, "electron_affinity_hse06_eV": 3.67, "gap_at_face_eV": 3.8, "tensile_surface_stress_averaged_over_directions_N_per_m": 1.0, "outer_atoms_move_out_from_slab_middle_A": {"O": -0.04}}, "structure": {"origin_choice": 2, "cell": {"a": 5.226, "c": 11.383}, "sites": [["Ca", "4a", 0, 0.25, 0.125], ["Mo", "4b", 0, 0.25, 0.625], ["O", "16f", 0.1506, 0.0075, 0.7097]], "relaxed_in": "r²SCAN", "starting_structure": "a measured one from the Crystallography Open Database", "slab": {"atoms": 36, "thickness_A": 17.1, "surface_cell": {"a": 5.23, "b": 5.23, "gamma": 90.0}}}, "ground_state": {"method": "r²SCAN", "program": "dft", "energy_above_hull_meV_per_atom": 0, "magnetic_order": "none"}, "notes_on_the_results": {"notes": ["The remaining notes are on the crystal's structure and ground state.", "Learned potentials relaxed some other structures of this formula and put them higher, and DFT didn't calculate them, so one may still be lower."]}, "run_times": {"this_property": ["The learned potential PET-OMat, first guess at the structure, which DFT may not use (12 atoms): 11 s on 4 vCPUs (Intel Xeon).", "The learned potential PET-OMat, screening and relaxations of candidate slabs, 3 runs (at most 128 atoms): from 94 s (1 face) to 7.5 min (12 faces) on 16 vCPUs (Intel Xeon), summing to 11 min.", "r²SCAN relaxation in a fixed cell, 8 runs (cell with vacuum): from 40 s (24 atoms, 16 k-points, 4 steps) to 3.5 min (72 atoms, 9 k-points, 4 steps) on 16 vCPUs, summing to 14 min.", "r²SCAN single point, 7 runs: from 6 s (12 atoms, 72 k-points) to 27 s (24 atoms, 16 k-points, cell with vacuum) on 4 vCPUs, summing to 1.7 min.", "r²SCAN single point, 8 runs (cell with vacuum): from 13 s (36 atoms, 12 k-points) to 57 s (72 atoms, 9 k-points) on 16 vCPUs (AMD EPYC), summing to 4.5 min.", "r²SCAN single point with band energies, 4 runs (cell with vacuum): from 19 s (36 atoms, 16 k-points, bands at 38 k-points) to 2.7 min (72 atoms, 9 k-points, bands at 20 k-points) on 16 vCPUs (AMD EPYC), summing to 6.4 min.", "r²SCAN single point with band energies, 2 runs (12 atoms, bands at 1 k-point): 4 s (32 k-points) and 5 s (4×4×4 k-mesh) on 4 vCPUs.", "HSE06 single point, 5 runs: from 10 s (12 atoms, 32 k-points) to 13 min (48 atoms, 4 k-points, cell with vacuum) on 16 vCPUs, summing to 23 min.", "Together these used 16 vCPU-hours.", "These runs were for 4 cuts of its faces together."]}}